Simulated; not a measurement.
{"formula": "Eu3BiO7", "space_group": "P-1", "property": "band gap", "method": {"name": "HSE06, without phonons or spin–orbit coupling", "program": "dft", "known_error": "We have no test on trivalent europium, whose empty 4f level may set the gap, and in our tests on three chalcogenides of divalent europium, whose gaps start from 4f levels, HSE06 was 1 to 1.5 eV narrower than the measured gap."}, "notes": ["The least direct gap is taken within one spin.", "Spin–orbit coupling, which is left out, splits a partly filled f shell, and may change this gap markedly.", "Coordinates of k are in the reciprocal axes of the conventional cell.", "The remaining notes are on the crystal's structure and ground state.", "r²SCAN puts Eu's filled 4f levels too high, which narrows the gap of a compound of divalent Eu or closes it, and its volume can be 5% too small. It also binds trivalent Eu too weakly, by about 0.6 eV for each Eu atom beyond its usual error, in our test against measurement.", "r²SCAN can choose the wrong magnetic order, or give one to a crystal that really has none."], "caution": "The crystal's structure or ground state is in some doubt; see the notes after the results.", "values": {"band_gap_eV": 2.53, "gap_type": "indirect", "valence_top_at": "zone-boundary point k = (0, 0.5, 0)", "conduction_bottom_at": "Γ", "least_direct_gap_eV": 2.58, "least_direct_gap_at": "Γ", "band_gap_with_spin_orbit_eV": null}, "structure": {"cell": {"a": 6.562, "b": 6.619, "c": 7.792, "alpha": 89.89, "beta": 72.74, "gamma": 81.5}, "sites": [["Eu", "2i", 0.0052, 0.5347, 0.2472], ["Eu", "2i", 0.4673, 0.2667, 0.3818], ["Eu", "2i", 0.4863, 0.254, 0.8795], ["Bi", "1a", 0, 0, 0], ["Bi", "1b", 0, 0, 0.5], ["O", "2i", 0.0729, 0.2911, 0.0126], ["O", "2i", 0.0742, 0.2945, 0.4527], ["O", "2i", 0.0871, 0.8886, 0.227], ["O", "2i", 0.3325, 0.9226, 0.4511], ["O", "2i", 0.346, 0.9291, 0.8841], ["O", "2i", 0.3513, 0.4431, 0.6655], ["O", "2i", 0.3632, 0.4569, 0.1567]], "relaxed_in": "r²SCAN", "starting_structure": "a guess, made by putting other elements into another crystal's structure, and relaxing or resizing it with learned potentials"}, "ground_state": {"method": "r²SCAN", "program": "dft", "energy_above_hull_meV_per_atom": 0, "band_gap_eV": 0.15, "band_gap_with_spin_orbit_eV": 0.15, "magnetic_order": "ferromagnetic"}, "notes_on_the_results": {"notes": ["Both edges belong to the majority spin.", "HSE06 with spin–orbit coupling isn't set up here for magnets. The change that the coupling makes in r²SCAN would leave a gap of 2.53 eV, but what it does to this partly filled shell there needn't hold in HSE06.", "The remaining notes are on the crystal's structure and ground state.", "Its Eu has a moment of about 6 μB, which marks it as trivalent, or nearly so. The real trivalent ion has no moment in its ground state, since its orbital moment, which is left out here, cancels its spin. r²SCAN also puts its one empty majority-spin 4f level at or just above the Fermi level, which closes any real gap or makes it far too narrow."]}, "run_times": {"this_property": ["HSE06 single point with band energies (22 atoms, 24 k-points, bands at 5 k-points, spin-polarised): 3.0 min on 16 vCPUs (Intel Xeon)."]}}